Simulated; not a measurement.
{"formula": "Cs6GaSb3", "space_group": "P2_1/m", "property": "refractive index and optical absorption", "method": {"name": "r²SCAN+rVV10 by independent particles, moved to HSE06's gap, without excitons, local fields, phonons or spin–orbit coupling", "program": "dft", "known_error": "In our tests on 54 crystals with direct gaps over 1.2 eV, it missed the refractive index measured below the gap by 3% on average, while Abbe numbers were about a quarter too high, and absorption near the edge was often only half the measured."}, "notes": ["If p, d or f levels of Sb form a band edge, spin–orbit coupling mixes them, which can brighten a weak or forbidden transition, though not one that parity forbids, and can shrink the spread between polarisations.", "The onsets share the error of HSE06's gap. In our tests on 150 semiconductors to which it gave 1 to 4 eV, HSE06 missed the measured gap by 0.3 eV on average, and was up to about 1 eV too narrow in ionic ones.", "The remaining notes are on the crystal's structure and ground state.", "Without spin–orbit coupling, a narrow gap in r²SCAN+rVV10 of a compound of Sb, Te, Hg or Tl can be too wide as well as too narrow."], "caution": "Some of these results are doubtful; see the notes after them.", "structure": {"cell": {"a": 10.785, "b": 6.456, "c": 12.675, "beta": 101.21}, "sites": [["Cs", "2e", 0.0437, 0.25, 0.0789], ["Cs", "2e", 0.0522, 0.25, 0.4455], ["Cs", "2e", 0.3692, 0.25, 0.9811], ["Cs", "2e", 0.378, 0.25, 0.3253], ["Cs", "2e", 0.4018, 0.25, 0.6343], ["Cs", "2e", 0.7406, 0.25, 0.2162], ["Ga", "2e", 0.8249, 0.25, 0.7206], ["Sb", "2e", 0.0714, 0.25, 0.7675], ["Sb", "2e", 0.6901, 0.25, 0.876], ["Sb", "2e", 0.7127, 0.25, 0.5178]], "relaxed_in": "r²SCAN+rVV10", "starting_structure": "a measured one from the Crystallography Open Database"}, "values": {"refractive_index_at_long_wavelengths": 2.72, "electronic_permittivity": 7.41, "refractive_index_at_589_nm": 3.22, "refractive_index_at_589_nm_by_polarisation": {"at 5° from c": 3.04, "along b": 2.94, "nearly perpendicular to the bc plane": 3.68}, "birefringence_at_long_wavelengths": 0.422, "birefringence_at_589_nm": 0.739, "abbe_number": null, "onset_of_direct_absorption_at_1_per_μm_eV": 1.48, "onset_above_band_gap_eV": 0.27, "onset_of_direct_absorption_at_10_per_μm_eV": 1.73, "direct_absorption_at_589_nm_per_μm": 17, "efficiency_of_an_ideal_solar_cell_0.5_μm_thick_by_direct_absorption_percent": 26.2}, "ground_state": {"method": "r²SCAN+rVV10", "program": "dft", "energy_above_hull_meV_per_atom": 0, "magnetic_order": "none"}, "notes_on_the_results": {"notes": ["Every transition is moved up by 0.24 eV, which makes the least direct gap 1.35 eV, as in HSE06. The band gap in HSE06 is 1.21 eV, and without phonons nothing is absorbed between the two.", "The transition across r²SCAN+rVV10's least direct gap, at Γ, is weak: its Kane energy 2|p|²/m is 0.68 eV, as a mean over polarisations. The first transition at that point whose mean Kane energy is 1 eV or more lies 0.31 eV higher.", "Some polarisation reaches 1 per μm at 1.36 eV, and at 1.69 eV all of them do, a spread of 0.33 eV. The first polarisation lies at 21° from a and the last along b, 90° apart.", "Up to 8 eV, the mean ε₂, smoothed, has a peak of 9.1 at 3.4 eV.", "Light of 589 nm lies above the direct gap, so the index there is the real part of a complex one, which we haven't tested and which can change fast with the wavelength. The mean index doesn't rise from 656 nm to 486, where it is 3.22 and 2.96, so it has no Abbe number.", "Sunlight (AM1.5G) offers 39.4 mA/cm² above the band gap of 1.21 eV, of which a film 500 nm thick on a mirror, with no reflection at its front, absorbs 31.2 by direct transitions. With only the radiative loss of a perfect absorber with that gap, a film's efficiency would be 26.2%.", "Spin–orbit coupling, which is left out, narrows the least direct gap by 0.08 eV, and may move the onsets by as much."]}, "run_times": {"this_property": ["HSE06 single point with band energies (20 atoms, 12 k-points, bands at 7 k-points): 35 s on 32 vCPUs (AMD EPYC).", "r²SCAN+rVV10 single point with independent-particle optics, 2 runs (20 atoms, 24 k-points): 34 s (1 k-point for the optics, 37 empty bands) and 13 min (142 empty bands) on 16 vCPUs (AMD EPYC).", "Together these used 3.9 vCPU-hours."]}}